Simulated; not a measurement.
{"formula": "Sr2Cu3O4Cl2", "space_group": "I4/mmm", "property": "Bader charges", "method": {"name": "r²SCAN+U (U = 3 eV on Cu), with Bader's analysis of the density", "program": "our DFT code", "known_error": "In our tests on over 100 crystals, our DFT code's and VASP's mean charges of an element differed by 0.01 e in the median, and by about 0.3 e at most, in perchlorates, where our DFT code's match a calculation with all the electrons."}, "notes": ["A Bader charge is not an oxidation state: in a salt it's usually smaller, and in an alloy it also counts how the atoms share the space.", "Our own script averages the atoms' charges, and gives any maximum of the density on a bond between two like atoms of a non-metal or metalloid to those atoms.", "The remaining notes are on the crystal's structure and ground state.", "In our tests on ten oxides and oxychlorides of divalent Cu, the gap in r²SCAN with a U missed measured ones by 0.4 eV on average, and was from 1.0 too narrow to 0.4 too wide.", "r²SCAN+U can choose the wrong magnetic order, or give one to a crystal that really has none."], "caution": "The crystal's structure or ground state is in some doubt; see the notes after the results.", "values": {"mean_charges_e": {"Sr": 1.63, "Cu": 1.13, "O": -1.25, "Cl": -0.83}, "mean_basin_volumes_Å3": {"Sr": 17.8, "Cu": 11.8, "O": 13.2, "Cl": 32.6}}, "structure": {"cell": {"a": 5.459, "c": 12.688}, "sites": [["Sr", "4e", 0, 0, 0.3622], ["Cu", "2a", 0, 0, 0], ["Cu", "4c", 0, 0.5, 0], ["O", "8h", 0.2518, 0.2518, 0], ["Cl", "4d", 0, 0.5, 0.25]], "relaxed_in": "r²SCAN+U (U = 3 eV on Cu)", "starting_structure": "a measured one from the Crystallography Open Database"}, "ground_state": {"method": "r²SCAN+U", "program": "our DFT code", "energy_above_hull_meV_per_atom": 18, "magnetic_order": "ferrimagnetic", "kind_of_order_is_decided_in_this_method": false}, "notes_on_the_results": {"notes": ["The remaining notes are on the crystal's structure and ground state.", "The magnetic order is undecided, since the lowest states are too close to rank with confidence."]}, "run_times": {"this_property": ["Our DFT code, r²SCAN+U single point with Bader charges (11 atoms, 200 k-points, spin-polarised): 52 s on 4 vCPUs (AMD EPYC)."]}}